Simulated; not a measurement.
{"formula": "Cs2NaGdI6", "space_group": "Fm-3m", "property": "electric field gradients and quadrupole couplings", "method": {"name": "r²SCAN+rVV10", "program": "dft", "known_error": "In our tests on 74 crystals, none a known magnet or with a U, 83 quadrupole couplings lay typically 10% from the measured ones, but small ones can be far off, and in four salts with nearly degenerate d orbitals Fe's Mössbauer splittings were mostly 1.6 to 3 times too large."}, "notes": ["The gradients are for atoms at rest. Vzz is the tensor's principal value of largest size. A coupling is the size of eQVzz/h, for the isotope's tabulated quadrupole moment Q (Stone, IAEA, INDC(NDS)-0833, 2021).", "Spin–orbit coupling is left out, which can move the gradients at and beside Gd and I. In our tests it moved some heavy elements' by next to nothing, and Bi's in Bi₂Se₃ by over half.", "The gradients are those of the magnetic state, whose order, uneven filling of the orbitals or slight distortion can give a site a gradient or an asymmetry that the structure's symmetry forbids. Where it makes a site's atoms differ, the largest is given. An NQR line leaves out the hyperfine field of that order, which would split it.", "The remaining notes are on the crystal's structure and ground state.", "The gap of a halide in r²SCAN+rVV10 is typically 25 to 35% too narrow, by our tests.", "With spin–orbit coupling a gap in r²SCAN+rVV10 is usually too narrow, so it needn't be nearer the real one than the gap without.", "r²SCAN+rVV10 can choose the wrong magnetic order, or give one to a crystal that really has none."], "caution": "The crystal's structure or ground state is in some doubt; see the notes after the results.", "structure": {"cell": {"a": 12.152}, "sites": [["Cs", "8c", 0.25, 0.25, 0.25], ["Na", "4a", 0, 0, 0], ["Gd", "4b", 0.5, 0.5, 0.5], ["I", "24e", 0.2517, 0, 0]], "relaxed_in": "r²SCAN+rVV10", "starting_structure": "a guess, made by putting other elements into another crystal's structure, and relaxing or resizing it with learned potentials"}, "values": {"sites": {"Cs": {"Vzz_1e21_V_per_m2": 0.0}, "Na": {"Vzz_1e21_V_per_m2": 0.0}, "Gd": {"Vzz_1e21_V_per_m2": 0.0}, "I": {"Vzz_1e21_V_per_m2": 11.8, "asymmetry": 0.0, "Vzz_axis": "along ⟨100⟩ (along its bonds to Gd and Na)", "isotope": "127I", "quadrupole_coupling_size_MHz": 197, "highest_NQR_line_MHz": 59.1}}}, "ground_state": {"method": "r²SCAN+rVV10", "program": "dft", "energy_above_hull_meV_per_atom": 11, "magnetic_order": "ferromagnetic", "kind_of_order_is_decided_in_this_method": false}, "notes_on_the_results": {"notes": ["Among the atoms of I, Vzz lies along 3 different directions.", "By Löwdin's projections, I's p orbital along the axis of Vzz holds 1.75 electrons, and the two across it 1.84 each on average. These counts move charge from anions to cations, so they compare only between sites with like neighbours, and to about 0.03 electron. In our tests an imbalance of under 0.2 electron followed the gradient poorly.", "The remaining notes are on the crystal's structure and ground state.", "The magnetic order is undecided, since the lowest states are too close to rank with confidence. The spins lie 8.6 Å or more apart and hardly couple, so they would be paramagnetic at all but the lowest temperatures."]}, "run_times": {"this_property": ["r²SCAN+rVV10 single point with electric field gradients (10 atoms, 108 k-points, spin-polarised): 82 s on 4 vCPUs (Intel Xeon).", "r²SCAN+rVV10 single point (10 atoms, 108 k-points, spin-polarised): 96 s on 4 vCPUs (Intel Xeon).", "Together these used 12 vCPU-minutes."]}}